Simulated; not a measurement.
{"formula": "C12H13CuN3O6", "space_group": "P-1", "property": "magnetic ground state among collinear orders", "method": {"name": "r²SCAN+rVV10", "program": "dft", "known_error": "On insulators without a U in our tests, it told rightly whether a magnet has a net moment or is an antiferromagnet in 124 of 135, missed measured ordered moments by 0.4 μB on average, and gave an order to 9 of 22 that really have none. Its competing phases and elements may have used any of our builds. Put on one zero, their energies agreed within 0.13 meV per atom in nine of ten, but about one magnetic run in fifty ended in another state."}, "notes": ["The moments are spins alone, and a site's is that within a sphere whose radius is about 0.4 of its atom's shortest bond.", "A label such as N2 counts that element's sites, in the structure's order.", "Without a U, the gap in r²SCAN+rVV10 of a compound with moments on an open d shell can be several times too narrow."], "caution": "Some of these results are doubtful; see the notes after them.", "values": {"magnetic_order": "antiferromagnetic", "kind_of_order_is_decided_in_this_method": true, "net_moment_μB_per_formula_unit": 0.0, "site_moments_μB": {"N2": [0.07, -0.07], "N3": [0.05, -0.05], "Cu": [0.67, -0.67], "O6": [0.06, -0.06]}, "list_of_orders": [{"order": "spins opposed in all of the Cu–Cu pairs at 4.89 Å, all at 5.90 Å, none at 6.29 Å and all at 8.33 Å", "energy_meV_per_magnetic_atom": -1.0}, {"order": "the ground state's order (spins opposed in all of the Cu–Cu pairs at 4.89 Å, all at 5.90 Å, all at 6.29 Å and all at 8.33 Å)", "energy_meV_per_magnetic_atom": -1.0}, {"order": "spins opposed in all of the Cu–Cu pairs at 4.89 Å, all at 5.90 Å, none at 6.29 Å and none at 8.33 Å", "energy_meV_per_magnetic_atom": -1.0}, {"order": "spins opposed in all of the Cu–Cu pairs at 4.89 Å, none at 5.90 Å, none at 6.29 Å and all at 8.33 Å", "energy_meV_per_magnetic_atom": -1.0}, {"order": "parallel spins", "energy_meV_per_magnetic_atom": 0}]}, "structure": {"cell": {"a": 7.542, "b": 8.667, "c": 10.983, "alpha": 101.85, "beta": 103.92, "gamma": 102.77}, "sites": [["N", "2i", 0.0714, 0.1172, 0.2917], ["N", "2i", 0.2712, 0.5541, 0.037], ["N", "2i", 0.3017, 0.7496, 0.2559], ["H", "2i", 0.0752, 0.4063, 0.3157], ["H", "2i", 0.1137, 0.6139, 0.5238], ["H", "2i", 0.1166, 0.9105, 0.9513], ["H", "2i", 0.1608, 0.9946, 0.1007], ["H", "2i", 0.1382, 0.3489, 0.0895], ["H", "2i", 0.1428, 0.2339, 0.8817], ["H", "2i", 0.1761, 0.1553, 0.6592], ["H", "2i", 0.2644, 0.9086, 0.5498], ["H", "2i", 0.3379, 0.3657, 0.5711], ["H", "2i", 0.3197, 0.9754, 0.7867], ["H", "2i", 0.3844, 0.9869, 0.3705], ["H", "2i", 0.4704, 0.9046, 0.8617], ["H", "2i", 0.4715, 0.6581, 0.7019], ["Cu", "2i", 0.3801, 0.7898, 0.102], ["C", "2i", 0.1461, 0.5353, 0.3333], ["C", "2i", 0.1659, 0.6508, 0.4476], ["C", "2i", 0.2021, 0.4811, 0.1139], ["C", "2i", 0.2151, 0.5884, 0.2379], ["C", "2i", 0.2144, 0.3253, 0.8419], ["C", "2i", 0.2347, 0.2816, 0.7187], ["C", "2i", 0.2521, 0.8155, 0.4636], ["C", "2i", 0.2842, 0.4907, 0.9146], ["C", "2i", 0.3185, 0.8601, 0.3647], ["C", "2i", 0.3248, 0.4025, 0.6684], ["C", "2i", 0.3804, 0.6138, 0.8659], ["C", "2i", 0.3976, 0.5659, 0.7399], ["O", "2i", 0.083, 0.1244, 0.4066], ["O", "2i", 0.092, 0.9233, 0.7931], ["O", "2i", 0.1357, 0.8892, 0.0372], ["O", "2i", 0.2162, 0.1498, 0.2541], ["O", "2i", 0.4566, 0.9848, 0.8084], ["O", "2i", 0.4526, 0.7666, 0.9402]], "relaxed_in": "r²SCAN+rVV10", "starting_structure": "a measured one from the Crystallography Open Database"}, "ground_state": {"method": "r²SCAN+rVV10", "program": "dft", "energy_above_hull_meV_per_atom": 322}, "notes_on_the_results": {"notes": ["By their coarse meshes of k-points, the list's energies can be several meV off.", "The crystal's relaxation moved far from the starting structure.", "Its volume ends 7% smaller than in the measured structure from which it began. The calculation leaves out thermal and zero-point expansion.", "Spins are opposed in all of the Cu–Cu pairs at 4.89 Å and in all at 5.90 Å. The spins form alternating (010) layers, 3.4 to 4.7 Å apart.", "This is the lowest state found from 17 collinear starts. The list's distances and energies, per Cu, are from rougher runs with fewer k-points, on the structure relaxed from parallel spins. With the full k-points, and relaxed only where that promised a gain, this state lies 1.0 meV per Cu below parallel spins. Relaxing this order promised next to no gain, so its structure is the one to which the parallel start relaxed. The list leaves out further states, from −1.0 up."]}}